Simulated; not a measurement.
{"formula": "RbPuSiS4", "space_group": "P-1", "property": "refractive index and optical absorption", "method": {"name": "r²SCAN+rVV10 by independent particles, moved to HSE06's gap, without excitons, local fields, phonons or spin–orbit coupling", "program": "dft", "known_error": "We have no test on magnets, and in our tests on 54 other crystals with direct gaps over 1.2 eV, it missed the refractive index measured below the gap by 3% on average."}, "notes": ["Spin–orbit coupling, which is left out, splits a partly filled f shell, and may change the gap and this spectrum markedly.", "The onsets share the error of HSE06's gap. We have no test on such magnets, and in our tests on four magnetic dioxides of actinides HSE06 missed the measured gap by 0.3 eV on average.", "The remaining notes are on the crystal's structure and ground state.", "A partly filled 5f shell has several states in r²SCAN, and a calculation can end in one that is up to 0.1 eV per atom above the lowest, with another gap and another ranking of the magnetic orders. An order of the 5f electrons can distort a crystal far more here than it really does: in our tests it strained a cubic one by 3.5%.", "r²SCAN puts the filled 5f levels of plutonium too high and the empty ones too low, so the real gap may be much wider than r²SCAN's.", "With spin–orbit coupling a gap in r²SCAN+rVV10 is usually too narrow, so it needn't be nearer the real one than the gap without.", "r²SCAN+rVV10 can choose the wrong magnetic order, or give one to a crystal that really has none."], "caution": "Some of these results are doubtful; see the notes after them.", "values": {"refractive_index_at_long_wavelengths": 2.08, "electronic_permittivity": 4.32, "refractive_index_at_589_nm": 2.15, "refractive_index_at_589_nm_by_polarisation": {"at 26° from c": 2.08, "at 18° from b": 2.16, "at 12° from a": 2.2}, "birefringence_at_long_wavelengths": 0.1, "birefringence_at_589_nm": 0.128, "abbe_number": 17, "onset_of_direct_absorption_at_1_per_μm_eV": 2.92, "onset_above_band_gap_eV": 0.02, "onset_of_direct_absorption_at_10_per_μm_eV": 4.58, "direct_absorption_at_589_nm_per_μm": 0, "efficiency_of_an_ideal_solar_cell_0.5_μm_thick_by_direct_absorption_percent": 5.3}, "structure": {"cell": {"a": 6.458, "b": 6.64, "c": 8.888, "alpha": 89.67, "beta": 71.6, "gamma": 85.09}, "sites": [["Rb", "2i", 0.2267, 0.25, 0.0638], ["Pu", "2i", 0.2683, 0.2857, 0.5477], ["Si", "2i", 0.287, 0.7477, 0.3218], ["S", "2i", 0.0869, 0.764, 0.1755], ["S", "2i", 0.0949, 0.7267, 0.5644], ["S", "2i", 0.4821, 0.5111, 0.7275], ["S", "2i", 0.4884, 0.9901, 0.2966]], "relaxed_in": "r²SCAN+rVV10", "starting_structure": "a calculated one from the Alexandria database"}, "ground_state": {"method": "r²SCAN+rVV10", "program": "dft", "energy_above_hull_meV_per_atom": 0, "magnetic_order": "ferromagnetic", "kind_of_order_is_decided_in_this_method": false}, "notes_on_the_results": {"notes": ["Every transition is moved up by 2.07 eV, which makes the least direct gap 2.89 eV, as in HSE06. That is also its band gap.", "The transition across r²SCAN+rVV10's least direct gap, at Γ, is forbidden or nearly so: its Kane energy 2|p|²/m is under 0.01 eV. No transition at that point up to 3.0 eV higher has a mean Kane energy of 1 eV.", "Some polarisation reaches 1 per μm at 2.90 eV, and at 3.18 eV all of them do, a spread of 0.28 eV. The first polarisation lies at 35° from b and the last at 28° from c, 81° apart.", "Up to 10 eV, the mean ε₂, smoothed by 0.1 eV, has peaks of 0.78 at 3.1 eV, 1.5 at 5.1 eV and 7.9 at 9.6 eV.", "Sunlight (AM1.5G) offers 2.5 mA/cm² above the band gap of 2.89 eV, of which a film 500 nm thick on a mirror, with no reflection at its front, absorbs 2.2. With only the radiative loss of a perfect absorber with that gap, a film's efficiency would be 5.3%. That is as uncertain as the absorption near the edge.", "The shift exceeds the gap that it corrects, so the strength of the absorption near the edge is uncertain. Where that absorption is strong, the index is uncertain too, even at long wavelengths. In a magnet one shift for all transitions is crude, and those within an ion's own shell, which colour many such crystals, are missing. With Pu, spin–orbit coupling could lower the edge by anything from almost nothing to about 1.2 eV, and no value from this spectrum is corrected for that. If p, d or f levels of Pu form a band edge, spin–orbit coupling mixes them, which can brighten a weak or forbidden transition, though not one that parity forbids, and can shrink the spread between polarisations. r²SCAN+rVV10 misplaces the f levels of Pu, so the transitions from or to them are unreliable.", "The remaining notes are on the crystal's structure and ground state.", "The crystal's relaxation began in space group P2_1/m with 14 atoms in the primitive cell, and didn't keep that symmetry.", "The ground state's moments on plutonium are the spins alone, without the orbital moments that spin–orbit coupling brings. The real moments on plutonium, and their order, may be quite different, or they may vanish.", "The magnetic order is undecided, since an order that lay near or below parallel spins in rougher runs has no final run on this structure."]}, "run_times": {"this_property": ["HSE06 single point with band energies, 2 runs (14 atoms, 24 k-points, bands at 6 k-points, spin-polarised): 15 to 23 min each on 16 vCPUs (Intel Xeon).", "PBEsol+U single point, 2 runs (14 atoms, 12 k-points, spin-polarised): 15 to 76 s each on 4 vCPUs (Intel Xeon).", "PBEsol+U search for the lowest filling of the orbitals (14 atoms, 12 k-points, spin-polarised, light settings): 82 s on 4 vCPUs (Intel Xeon).", "r²SCAN+rVV10 single point with independent-particle optics, 2 runs (14 atoms, 120 k-points, spin-polarised): 2.9 min (1 k-point for the optics, 46 empty bands) and 18 min (90 empty bands, k·p interpolation between the k-points) on 16 vCPUs (Intel Xeon).", "Together these used 16 vCPU-hours."]}}